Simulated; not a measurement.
{"formula": "Ba6AmCl2F12", "space_group": "P-6", "property": "band gap", "method": {"name": "HSE06, without phonons or spin–orbit coupling", "program": "our DFT code", "known_error": "We have no test on such magnets, and in our tests on four magnetic dioxides of actinides HSE06 missed the measured gap by 0.3 eV on average."}, "notes": ["The least direct gap is taken within one spin.", "With americium this gap may depend on the code: in our one test, of its diiodide, VASP's was 0.4 eV narrower than our DFT code's.", "Spin–orbit coupling, which is left out, splits a partly filled f shell, and may change this gap markedly.", "The remaining notes are on the crystal's structure and ground state.", "Nearly all the compounds of Am from which the hull is built are copies of like elements' compounds, so a missing competing phase is likelier than usual.", "In our tests against measurement, r²SCAN bound trivalent americium too weakly, by about 0.8 eV for each Am atom, and tetravalent by 0.4. So it can make americium divalent where it really isn't.", "r²SCAN puts the filled 5f levels of americium too high and the empty ones too low, so the real gap may be much wider than r²SCAN's, as it was by 1.5 to 2 eV in our tests of three dioxides.", "r²SCAN can choose the wrong magnetic order, or give one to a crystal that really has none."], "caution": "The crystal's structure or ground state is in some doubt; see the notes after the results.", "values": {"band_gap_eV": 2.58, "gap_type": "indirect", "valence_top_at": "H", "conduction_bottom_at": "Γ", "least_direct_gap_eV": 2.69, "least_direct_gap_at": "Γ", "band_gap_with_spin_orbit_eV": null}, "structure": {"cell": {"a": 10.538, "c": 4.159}, "sites": [["Ba", "3j", 0.4042, 0.1094, 0], ["Ba", "3k", 0.1111, 0.7127, 0.5], ["Am", "1a", 0, 0, 0], ["Cl", "1c", "1/3", "2/3", 0], ["Cl", "1f", "2/3", "1/3", 0.5], ["F", "3j", 0.1199, 0.2648, 0], ["F", "3j", 0.4327, 0.3714, 0], ["F", "3k", 0.0504, 0.4343, 0.5], ["F", "3k", 0.2067, 0.111, 0.5]], "relaxed_in": "r²SCAN", "starting_structure": "a guess, made by putting other elements into another crystal's structure, with its cell estimated from like compounds, by learned potentials and a fit to DFT's volumes"}, "ground_state": {"method": "r²SCAN", "program": "our DFT code", "energy_above_hull_meV_per_atom": 6, "band_gap_eV": 1.32, "band_gap_with_spin_orbit_eV": 0.74, "magnetic_order": "ferromagnetic", "kind_of_order_is_decided_in_this_method": false}, "notes_on_the_results": {"notes": ["Both edges belong to the majority spin.", "HSE06 with spin–orbit coupling isn't set up here for magnets. The change that the coupling makes in r²SCAN would leave a gap of 2.00 eV, but what it does to this partly filled shell there needn't hold in HSE06.", "The remaining notes are on the crystal's structure and ground state.", "The magnetic order is undecided, since the lowest states are too close to rank with confidence.", "The gap depends on the order: in r²SCAN and on the same k-points, another state, with opposed spins and no net moment, has a gap that is 0.11 eV wider."]}, "run_times": {"this_property": ["Our DFT code, HSE06 single point with band energies (21 atoms, 20 k-points, bands at 5 k-points, spin-polarised): 6.6 min on 16 vCPUs (Intel Xeon)."]}}